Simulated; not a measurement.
{"formula": "Fr6PoO6", "space_group": "R-3", "property": "electric field gradients and quadrupole couplings", "method": {"name": "r²SCAN+rVV10", "program": "dft", "known_error": "In our tests on 74 crystals, 83 quadrupole couplings of various elements lay typically 10% from the measured ones, and within 25% four times in five, though small ones can be far off."}, "notes": ["The gradients are for atoms at rest. Vzz is the tensor's principal value of largest size. A coupling is the size of eQVzz/h, for the isotope's tabulated quadrupole moment Q (Stone, IAEA, INDC(NDS)-0833, 2021).", "Spin–orbit coupling is left out, which can move the gradients at and beside Po. In our tests it moved some heavy elements' by next to nothing, and Bi's in Bi₂Se₃ by over half.", "We haven't compared a gradient at Fr and Po with measurement, so the known error doesn't cover it.", "The remaining notes are on the crystal's structure and ground state.", "Nearly all the compounds of Fr and Po from which the hull is built are copies of like elements' compounds, so a missing competing phase is likelier than usual."], "caution": "The crystal's structure or ground state is in some doubt; see the notes after the results.", "structure": {"cell": {"a": 10.752, "c": 9.966}, "sites": [["Fr", "18f", 0.046, 0.2424, 0.6677], ["Po", "3a", 0, 0, 0], ["O", "18f", 0.0242, 0.1696, 0.1209]], "relaxed_in": "r²SCAN+rVV10", "starting_structure": "a guess, made by putting other elements into another crystal's structure, with its cell estimated from like compounds, by learned potentials and a fit to DFT's volumes"}, "values": {"sites": {"Fr": {"Vzz_1e21_V_per_m2": -43.3, "asymmetry": 0.5}, "Po": {"Vzz_1e21_V_per_m2": 0.46, "asymmetry": 0.0}, "O": {"Vzz_1e21_V_per_m2": 12.6, "asymmetry": 0.01, "Vzz_axis": "towards a neighbouring Po", "isotope": "17O", "quadrupole_coupling_size_MHz": 7.79, "highest_NQR_line_MHz": 2.34}}}, "ground_state": {"method": "r²SCAN+rVV10", "program": "dft", "energy_above_hull_meV_per_atom": 0, "magnetic_order": "none"}, "notes_on_the_results": {"notes": ["Among the atoms of O, Vzz lies along 3 different directions.", "By Löwdin's projections, O's p orbital along the axis of Vzz holds 1.50 electrons, and the two across it 1.86 each on average. These counts move charge from anions to cations, so they compare only between sites with like neighbours, and to about 0.03 electron. In our tests such counts followed large changes of a gradient, but not always those of about 10%.", "The remaining notes are on the crystal's structure and ground state.", "Spin–orbit coupling narrows the gap in r²SCAN+rVV10 little, if at all. In our tests on such compounds of Pb, Bi or Po, that gap was typically 20 to 30% narrower than HSE06's, which may itself be too wide."]}, "run_times": {"this_property": ["r²SCAN+rVV10 single point with electric field gradients (13 atoms, 128 k-points): 14 s on 16 vCPUs (Intel Xeon).", "r²SCAN+rVV10 single point (13 atoms, 128 k-points): 18 s on 16 vCPUs (Intel Xeon).", "Together these used 8.5 vCPU-minutes."]}}